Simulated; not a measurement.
{"formula": "Ag2In2GeSe6", "space_group": "Cc", "property": "relaxed structure and ground state", "method": {"name": "PBE+D3", "program": "dft", "in_general": "The crystal is relaxed with density functional theory in a plane-wave PAW code, using PBE+D3, with spin. That is PBE, a GGA functional, with the D3(BJ) correction for dispersion forces. DFT starts from a learned potential's guess (PET-MAD or PET-OMat) where that lies near the starting structure, and from the starting structure too where the guess goes far. A few collinear magnetic orders are tried wherever a moment survives, and the relaxation keeps the starting symmetry unless such an order lowers it. All this is at 0 K, for perfectly ordered crystals, without zero-point energy, spin–orbit coupling or a Hubbard U."}, "values": {"volume_Å3_per_atom": 25.74, "density_g_per_cm3": 5.82, "formation_energy_eV_per_atom": -0.322, "band_gap_eV": 0.37, "least_direct_gap_eV": 0.37, "magnetic_order": "none"}, "structure": {"cell": {"a": 12.702, "b": 7.498, "c": 12.66, "beta": 110.05}, "sites": [["Ag", "4a", 0, 0.0887, 0], ["Ag", "4a", 0.2108, 0.2864, 0.6776], ["In", "4a", 0.0287, 0.4018, 0.3171], ["In", "4a", 0.3419, 0.0627, 0.0147], ["Ge", "4a", 0.2779, 0.239, 0.2542], ["Se", "4a", 0.0185, 0.2618, 0.5035], ["Se", "4a", 0.1938, 0.0046, 0.8111], ["Se", "4a", 0.1945, 0.2708, 0.0583], ["Se", "4a", 0.2394, 0.4881, 0.3495], ["Se", "4a", 0.3966, 0.2397, 0.6267], ["Se", "4a", 0.4726, 0.2456, 0.2938]], "relaxed_in": "PBE+D3", "starting_structure": "a measured one from the Crystallography Open Database", "before_relaxation": {"space_group": "Cc", "cell": {"a": 12.692, "b": 7.492, "c": 12.644, "beta": 109.5}, "sites": [["Ag", "4a", 0, 0.089, 0], ["Ag", "4a", 0.2027, 0.2947, 0.6597], ["In", "4a", 0.0205, 0.408, 0.3071], ["In", "4a", 0.3399, 0.0632, 0.0055], ["Ge", "4a", 0.2725, 0.2355, 0.2483], ["Se", "4a", 0.0091, 0.2639, 0.4894], ["Se", "4a", 0.1941, 0.0089, 0.8058], ["Se", "4a", 0.1966, 0.2661, 0.0553], ["Se", "4a", 0.2254, 0.4864, 0.3328], ["Se", "4a", 0.3925, 0.23, 0.62], ["Se", "4a", 0.4647, 0.2465, 0.294]]}}, "measured": ["Measured at an unlisted temperature: a = 12.692 Å, b = 7.492 Å, c = 12.644 Å and β = 109.50° (Krykhovets et al., Journal of Alloys and Compounds, 1999; COD 1509808). The relaxed volume is 0.1% smaller. In the measured cell, the relaxed fractional coordinates put every atom within 0.14 Å of its measured place."], "notes_on_the_results": {"notes": ["Relaxed Ag₂In₂GeSe₆: space group Cc, 22 atoms in the primitive cell, 25.74 Å³ per atom, 5.82 g/cm³", "Neighbours: Ag1 has 5 Se (4 at 2.64 to 2.80 and 1 at 3.26 Å) [distorted AgSe₅ trigonal bipyramid]. Ag2 has 4 Se (1 at 2.67, 2 at 2.68 and 1 at 2.76 Å) [AgSe₄, with angles of 90 to 123°]. In1 and In2 have 4 Se at 2.63 to 2.66 Å [InSe₄, with angles of 89 to 122°]. Ge has 4 Se (3 at 2.35 and 1 at 2.36 Å) [GeSe₄ tetrahedron, angles 105 to 120°]. Se1 and Se5 have 2 In at 2.63 to 2.65 Å and 2 Ag at 2.64 to 2.72 Å. Se2, Se3 and Se6 have 1 Ge at 2.35 Å, 1 In at 2.64 to 2.66 Å and 1 Ag at 2.69 to 2.80 Å. Se4 has 1 Ge at 2.36 Å, 1 In at 2.64 Å and 2 Ag at 2.68 and 3.26 Å. The shortest In–Ge distance is 3.65 Å, Ag–Ge 3.65 Å and In–In 3.94 Å.", "Formation energy: −0.322 eV per atom, from fcc Ag (space group Fm-3m), fcc In (space group Fm-3m, not its usual form), Ge (space group Fd-3m) and trigonal Se (space group P3_121).", "Magnetism: no moments survive from a start with parallel spins.", "Band gap (PBE+D3): 0.37 eV, direct, at Γ."]}, "run_times": {"this_calculation": ["The learned potential PET-MAD, first guess at the structure, which DFT may not use (22 atoms): 12 s on 4 vCPUs (Intel Xeon).", "PBE+D3 single point, 3 runs (22 atoms): from 14 s (24 k-points, light settings) to 42 s (18 k-points, spin-polarised) on 4 vCPUs (AMD EPYC), summing to 78 s.", "PBE+D3 single point, 2 runs (22 atoms): 22 s (75 k-points) and 32 s (120 k-points) on 16 vCPUs (AMD EPYC).", "PBE+D3 relaxation (22 atoms, 32 k-points, 7 steps): 28 s on 16 vCPUs (AMD EPYC).", "PBE+D3 single point with band energies (22 atoms, 50 k-points, bands at 90 k-points): 38 s on 16 vCPUs (AMD EPYC).", "PBE+D3 single point with band energies (22 atoms, 50 k-points, bands at 5 k-points): 38 s on 4 vCPUs (AMD EPYC).", "s-dftd3, D3 dispersion energies at several volumes (22 atoms): 1 s on 4 vCPUs (AMD EPYC).", "Together these used 41 vCPU-minutes."]}}